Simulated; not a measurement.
{"material": "amorphous B₇₇C₁₂Si₆N₅ at 1.938 g/cm³", "family": "covalent amorphous films", "design": {"base": "B", "second": "C", "second_percent": 12, "third": "N", "third_percent": 5, "fourth": "Si", "fourth_percent": 6, "packing": 74}, "nominal_atomic_percent": {"B": 77.0, "C": 12.0, "N": 5.0, "Si": 6.0}, "method": "One cell of this glass, which learned potentials quenched from the melt and DFT then relaxed. One cell's values scatter about the glass's. Springs hindered gas molecules from forming while it was hot, and where there is Si they also hinder any O from bonding to C or H. The density is an input. So fast a quench leaves far more dangling bonds than a real film has, and the composition may really crystallise or unmix. VASP then calculated the cells in r²SCAN+rVV10 at one k-point, without spin. A learned potential proposes how the ions follow a strain or a field, and directions in which it slides are pinned. That can leave one cell's modulus a fifth too high. The moduli are Voigt's averages, an upper bound. Neighbours are counted within 0.4 Å of the sum of their covalent radii but not across four-membered rings, and their means are over the atoms other than hydrogen. The mean bond length averages each kind of bond's median, and leaves out bonds to hydrogen. The formation energy is from the elements' crystals and molecules, with no correction. The electrons' responses are plain r²SCAN's. The spectrum is of independent electrons on a finer mesh, with the empty bands raised by HSE06's shift. The index is at 633 nm, from ε∞ in a finite field, with that spectrum's dispersion.", "check_against_measurements": {"summary": "Against measurements on deposited films, at their measured densities, this method's mean error, and its root-mean-square error in a change, were: Young's modulus 15% high and 31% (9 cases, and 4 with no value); index 31% high and 76% (10 cases, and 7 with no value); dielectric constant κ 4% low and 23% (13 cases, and 1 with no value). Over amorphous materials of all sorts, they were 1% high and 2% for 50 bond lengths, and 1% high and 13% for 53 coordination numbers. The index did no better than predicting no change. No formation energy or thermal conductivity was compared.", "properties": {"Young's modulus": {"bar": "missed, with an error in a change of 31%, against a bar of 22% and 143% for predicting no change", "least_change_taken_as_resolved": "37%"}, "dielectric constant κ": {"bar": "missed, with an error in a change of 23%, against a bar of 15% and 40% for predicting no change", "least_change_taken_as_resolved": "27%"}, "mean bond length": {"bar": "missed, with an error in a change of 2.7% among films, against a bar of 2% and 22% for predicting no change", "least_change_taken_as_resolved": "4%"}, "mean coordination number": {"bar": "missed, with an error in a change of 13% (15% among films), against a bar of 10% and 69% for predicting no change", "least_change_taken_as_resolved": "17%"}}, "failed": {"refractive index": "an error in a change of 76%, against a bar of 3.5% and 18% for predicting no change"}}, "atoms_in_the_cell": {"B": 77, "C": 12, "N": 5, "Si": 6}, "density_g_per_cm3": 1.938, "youngs_modulus_gpa": 215.248, "mean_coordination": 4.84, "mean_bond_length_angstrom": 1.769, "formation_energy_ev_per_atom": 0.254, "pressure_gpa": -4.811, "bulk_modulus_gpa": 118.736, "shear_modulus_gpa": 89.846, "hse06_gap_between_levels_at_gamma_ev": 0.995, "failures": ["It gave no response to a field. Its ε∞ was very uneven or far too large, as a level in the gap can make it, and is left out."], "structure_from_the_learned_potential": {"cubic_cell_side_angstrom": 10.135, "positions_angstrom": {"B": [[9.812, 1.61, 8.726], [3.104, 2.814, 6.242], [9.528, 4.444, 5.496], [1.33, 9.466, 7.525], [5.546, 0.712, 7.695], [7.337, 0.647, 4.064], [8.177, 2.314, 9.902], [6.447, 5.409, 5.227], [8.664, 8.263, 4.004], [2.334, 6.742, 4.919], [5.31, 0.835, 9.393], [4.07, 1.4, 8.342], [0.821, 0.426, 4.639], [1.988, 6.141, 1.156], [9.367, 4.051, 7.994], [5.293, 0.887, 5.851], [6.378, 3.575, 4.26], [0.752, 6.007, 5.108], [8.197, 0.949, 7.678], [9.846, 8.702, 7.193], [3.089, 8.854, 7.248], [3.965, 4.049, 4.598], [1.164, 1.116, 7.6], [7.992, 2.469, 6.336], [1.145, 0.193, 9.151], [6.725, 3.484, 1.938], [0.198, 0.037, 1.631], [4.302, 9.056, 3.747], [1.736, 9.133, 4.281], [0.175, 5.865, 0.714], [5.595, 2.365, 0.084], [8.05, 3.556, 3.369], [2.563, 8.272, 5.616], [5.469, 2.41, 8.439], [6.647, 1.979, 7.269], [1.383, 3.391, 4.33], [2.849, 5.245, 5.605], [3.715, 0.985, 10.001], [2.863, 5.397, 8.348], [9.022, 6.675, 4.196], [10.054, 9.456, 3.585], [7.554, 2.346, 4.57], [6.191, 2.521, 5.667], [0.43, 0.233, 6.269], [3.585, 5.005, 2.664], [8.504, 1.834, 3.276], [5.798, 9.948, 4.563], [5.38, 6.616, 4.676], [4.074, 7.589, 4.754], [3.691, 5.991, 4.092], [2.74, 1.147, 2.692], [2.787, 1.573, 7.278], [8.874, 10.072, 6.44], [2.569, 0.625, 4.332], [4.492, 4.386, 6.723], [1.222, 1.562, 1.93], [1.362, 1.825, 3.695], [5.659, 8.288, 4.346], [3.981, 0.236, 7.003], [9.706, 10.085, 10.044], [3.789, 3.136, 7.924], [8.154, 5.629, 5.323], [8.951, 4.894, 3.897], [3.57, 7.259, 6.54], [2.349, 8.938, 8.943], [9.901, 6.084, 9.305], [2.929, 9.58, 3.018], [8.295, 2.883, 1.799], [0.231, 5.952, 3.423], [0.352, 8.756, 8.817], [2.052, 10.104, 1.469], [10.013, 1.062, 3.123], [9.744, 1.639, 6.934], [3.846, 2.306, 2.245], [3.502, 1.171, 5.674], [8.592, 9.678, 4.776], [7.16, 9.066, 4.101]], "C": [[8.436, 0.792, 9.382], [9.3, 3.305, 6.581], [5.646, 3.59, 2.938], [3.625, 5.703, 6.996], [9.4, 3.084, 9.218], [4.209, 3.582, 3.078], [2.492, 0.026, 10.065], [0.795, 6.576, 2.061], [6.979, 2.787, 0.643], [2.505, 3.781, 5.31], [5.478, 4.052, 5.539], [0.416, 4.595, 4.246]], "N": [[2.992, 4.061, 8.889], [1.32, 2.805, 1.032], [4.091, 2.342, 0.743], [9.526, 5.544, 8.079], [2.941, 5.048, 1.409]], "Si": [[2.77, 3.583, 0.42], [6.954, 9.696, 8.991], [1.939, 6.923, 9.434], [1.151, 8.431, 2.365], [9.967, 3.687, 0.739], [9.518, 6.619, 6.567]]}}, "structure_relaxed_by_dft": {"cubic_cell_side_angstrom": 10.135, "positions_angstrom": {"B": [[9.996, 1.65, 8.835], [3.093, 2.894, 6.278], [9.514, 4.39, 5.509], [1.323, 9.494, 7.504], [5.468, 0.61, 7.713], [7.09, 0.567, 4.393], [8.053, 2.196, 9.893], [6.455, 5.34, 5.081], [8.625, 8.296, 4.036], [2.409, 6.717, 4.847], [5.231, 0.774, 9.302], [3.994, 1.39, 8.308], [0.768, 0.479, 4.64], [2.025, 6.12, 1.183], [9.259, 4.003, 8.076], [5.255, 0.872, 5.867], [6.375, 3.568, 4.322], [0.895, 5.907, 5.257], [8.089, 0.965, 7.652], [9.878, 8.638, 7.211], [3.0, 8.846, 7.209], [3.984, 4.02, 4.555], [1.132, 1.168, 7.609], [7.938, 2.439, 6.33], [1.176, 0.253, 9.144], [6.904, 3.382, 1.903], [0.15, 0.117, 1.595], [4.284, 9.052, 3.74], [1.711, 9.203, 4.295], [0.346, 5.976, 0.696], [5.517, 2.207, 0.077], [7.921, 3.657, 3.655], [2.544, 8.255, 5.523], [5.402, 2.337, 8.397], [6.557, 1.894, 7.234], [1.414, 3.395, 4.289], [2.807, 5.26, 5.594], [3.705, 0.975, 9.984], [2.807, 5.408, 8.322], [9.006, 6.708, 4.17], [9.919, 9.551, 3.609], [7.57, 2.2, 4.603], [6.128, 2.522, 5.71], [0.368, 0.283, 6.258], [3.646, 4.928, 2.631], [8.796, 2.288, 3.287], [5.653, 9.869, 4.416], [5.36, 6.499, 4.51], [4.054, 7.52, 4.45], [3.712, 5.914, 4.047], [2.707, 1.185, 2.683], [2.75, 1.591, 7.216], [8.84, 10.014, 6.55], [2.486, 0.676, 4.31], [4.487, 4.404, 6.729], [1.211, 1.611, 1.9], [1.341, 1.86, 3.655], [5.62, 8.164, 4.392], [3.91, 0.229, 6.971], [9.736, 0.05, 9.991], [3.783, 3.151, 7.918], [8.168, 5.642, 5.27], [9.052, 4.98, 3.848], [3.449, 7.27, 6.622], [2.338, 8.92, 8.976], [9.87, 6.001, 9.354], [2.897, 9.621, 3.005], [8.714, 3.794, 2.308], [0.323, 6.027, 3.498], [0.387, 8.803, 8.838], [2.01, 0.008, 1.455], [9.979, 1.15, 3.065], [9.704, 1.644, 6.992], [3.827, 2.298, 2.194], [3.461, 1.158, 5.621], [8.447, 9.682, 4.894], [7.092, 8.985, 4.228]], "C": [[8.494, 0.806, 9.223], [9.217, 3.29, 6.65], [5.766, 3.514, 2.937], [3.596, 5.722, 6.983], [9.323, 3.06, 9.372], [4.32, 3.522, 3.056], [2.508, 10.111, 10.071], [0.904, 6.657, 2.133], [6.868, 2.595, 0.643], [2.544, 3.765, 5.252], [5.454, 4.071, 5.55], [0.453, 4.6, 4.32]], "N": [[2.945, 4.074, 8.861], [1.316, 2.857, 1.016], [4.027, 2.338, 0.707], [9.449, 5.482, 8.135], [2.993, 5.04, 1.393]], "Si": [[2.757, 3.603, 0.388], [8.13, 9.026, 8.449], [1.817, 6.885, 9.42], [1.094, 8.498, 2.412], [10.029, 3.863, 0.785], [9.58, 6.544, 6.565]]}}, "run_times": ["melt and quenches on learned NEPs in LAMMPS, and an anneal on PET-MAD-S 1.6, 6 runs (100 atoms): 3,881 to 5,581 s each on 4 vCPUs (AMD EPYC).", "r²SCAN+rVV10 relaxation in VASP, 6 runs (100 atoms): 501 to 1,815 s each on 16 vCPUs (AMD EPYC).", "r²SCAN response to a field in VASP, with no result: 1,726 s on 16 vCPUs (Intel Xeon).", "r²SCAN+rVV10 elastic constants in VASP, 6 runs (100 atoms): 694 to 1,519 s each on 16 vCPUs (AMD EPYC).", "HSE06 levels in VASP, 4 runs (100 atoms): 42 to 79 s each on 16 vCPUs (AMD EPYC, Intel Xeon).", "r²SCAN optical spectrum in VASP, 4 runs (100 atoms): 224 to 324 s each on 16 vCPUs (AMD EPYC, Intel Xeon).", "r²SCAN response to a field in VASP, 3 runs (100 atoms): 708 to 1,496 s each on 16 vCPUs (AMD EPYC, Intel Xeon).", "r²SCAN+rVV10 force constants in VASP, 3 runs (100 atoms): 549 to 663 s each on 16 vCPUs (AMD EPYC, Intel Xeon).", "r²SCAN response to a field in VASP (again, by damped steps, as the Born charges had missed their sum rule) (100 atoms): 7,064 s on 16 vCPUs (AMD EPYC)."]}